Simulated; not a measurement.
{"formula": "CoGa3", "space_group": "P4_2/mnm", "property": "dilute substitutional solute", "of": {"solute": "Al"}, "method": {"name": "r²SCAN supercell, relaxed in a fixed cell and corrected for its strain", "program": "dft", "known_error": "In pure non-magnetic metals, plain r²SCAN missed 22 measured heats of solution by 0.13 eV on average and up to 0.5, 32 changes of volume by 0.6 Å³ and up to 3.8, with transition metals' the worst, and 18 bindings with a vacancy by 0.07 eV and up to 0.2, and all three heats at saturation were 0.3 to 0.7 eV too high; no compound was checked."}, "notes": ["One atom of Al took the place of one of Ga or Co in a supercell of 64 atoms that repeats every 10.8 Å, and the atoms were relaxed in the fixed cell. Each of three unlike sites was calculated.", "An element's sites are numbered in the order in which the structure lists them."], "caution": "Some of these results are doubtful; see the notes after them.", "structure": {"cell": {"a": 6.179, "c": 6.404}, "sites": [["Co", "4f", 0.1561, 0.1561, 0], ["Ga", "4c", 0, 0.5, 0], ["Ga", "8j", 0.3481, 0.3481, 0.2578]], "relaxed_in": "r²SCAN", "starting_structure": "a measured one from the Crystallography Open Database"}, "values": {"replaces": "Ga", "site": ["Ga", "8j", 0.3481, 0.3481, 0.2578], "heat_of_solution_from_its_element_eV": -0.35, "chemical_potential_of_the_replaced_atom_for_that_heat_from_its_element_eV": -0.14, "heat_of_solution_at_saturation_eV": 0.11, "change_of_volume_Å3_per_solute_atom": -0.6}, "ground_state": {"method": "r²SCAN", "program": "dft", "energy_above_hull_meV_per_atom": 0, "magnetic_order": "none"}, "notes_on_the_results": {"notes": ["Its heat of solution on Ga2 is −0.35 eV, counted from fcc Al (space group Fm-3m), so dissolving it gives off heat. That is for the growth of the host that favours the solute most, with a chemical potential, counted from the element at 0 K, of −0.14 eV for Ga, in equilibrium with solid CoGa₂ (structure by analogy). The heat would be −0.26 eV on Ga1 and 1.75 eV on Co, in the growth that favours each. So those differences needn't be site preferences. The Al prefers the site of Ga2 to that of Co by 2.52 eV where the host is grown poorest in Ga, and the site of Ga2 to that of Co by 1.97 eV where it is poorest in Co. At saturation the heat on Ga2 is 0.11 eV, with chemical potentials, counted from the elements at 0 K, of −0.33 eV for Al and 0.00 eV for Ga, in equilibrium with elemental Ga and solid CoAl from the Materials Project. The higher the heat at saturation, the less dissolves.", "With the Al on Ga2, relaxing moves the nearest atoms: 3 Co by under 0.01 Å; 3 Ga by under 0.01 Å on average. The Al ends 0.04 Å off the site, and as nearest neighbours has 3 Co at 2.35 to 2.45 Å and 3 Ga at 2.67 to 2.80 Å. By the cell's stress and the host's bulk modulus, each atom of Al would shrink the crystal by 0.6 Å³, or 4% of a mean atom's volume. This state has no moments, and no run started with one on the solute.", "On Ga1 the Al would change the volume by −0.7 Å³, and has 2 Co at 2.35 Å and 4 Ga at 2.80 Å. On Co it would change the volume by +4.2 Å³, ends 0.52 Å off the site, and has 9 Ga at 2.50 to 2.98 Å and 1 Co at 2.58 Å.", "No site between the atoms was calculated. Each cell was relaxed again after the Al had been pushed 0.3 Å off its place, so that no symmetry could hold it. That lowered the cell's energy by 0.21 eV for the lone Al on Co, and the results above are for that form. A lower form may still have been missed. Zero-point motion and the entropy of vibrations are left out."]}, "run_times": {"this_property": ["Choice of a supercell: 2 s on 16 vCPUs (AMD EPYC).", "r²SCAN single point, 11 runs: from 13 s (16 atoms, 768 k-points) to 7.2 min (64 atoms, 192 k-points) on 16 vCPUs (AMD EPYC), summing to 27 min.", "r²SCAN relaxation in a fixed cell, 10 runs (64 atoms, 3×3×3 k-mesh): from 51 s (4 steps) to 3.4 min (10 steps) on 16 vCPUs (AMD EPYC), summing to 17 min.", "Together these used 12 vCPU-hours.", "Its runs, timed or not, include those on the perfect crystal, but not any shared ones behind its elements' energies and its competing phases."]}}